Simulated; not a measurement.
{"formula": "Ag3BO3", "space_group": "R32", "property": "relaxed structure and formation energy", "method": {"name": "r²SCAN", "program": "dft", "known_error": "On oxides and halides in our tests, it missed measured formation enthalpies by 0.07 eV per atom and volumes by 1% on average. Its competing phases and elements may have used any of our builds. Put on one zero, their energies agreed within 0.13 meV per atom in nine of ten, but about one magnetic run in fifty ended in another state."}, "notes": ["The hull is built from a list of measured and predicted phases of these elements, in the same method. Most of those were relaxed by a learned potential and then loosely by DFT, which in a few left the potential's cell as it was.", "In our tests the cohesive energies of 22 transition metals missed by 0.4 eV per atom on average, and a compound carries its elements' errors in proportion.", "The states at the Fermi level are averaged over about 0.1 eV.", "The formation energy is relative to fcc Ag, α-rhombohedral B and O₂ molecules.", "A real form can lie above another if it is made at high pressure or temperature. DFT can also misrank two forms, as r²SCAN puts rutile above anatase, and hcp Co above bcc.", "r²SCAN puts Cu's and Ag's filled d levels too high, so such a compound's gap is typically 0.8 to 1.5 eV too narrow, and can close."], "structure": {"cell": {"a": 10.071, "c": 3.193}, "sites": [["Ag", "9d", 0.4883, 0, 0], ["B", "3a", 0, 0, 0], ["O", "9d", 0.8637, 0, 0]], "relaxed_in": "r²SCAN", "before_relaxation": {"source": "a measured one from the Crystallography Open Database", "space_group": "R32", "cell": {"a": 9.873, "c": 3.381}, "sites": [["Ag", "9d", 0.5005, 0, 0], ["B", "3a", 0, 0, 0], ["O", "9d", 0.862, 0, 0]]}}, "values": {"formation_energy_eV_per_atom": -0.97, "energy_above_hull_meV_per_atom": 58, "cohesive_energy_eV_per_atom": 4.3, "band_gap_eV": 0.0, "states_at_fermi_level_per_eV_per_atom": 0.14, "unenhanced_sommerfeld_coefficient_mJ_per_K2_per_mol_of_atoms": 0.32, "density_g_per_cm3": 6.79, "volume_Å3_per_atom": 13.36, "magnetic_order": "none", "dimensions_of_bonding": 3, "is_polar": false, "nearest_neighbours_Å": {"B–O": 1.37, "Ag–O": 2.18}, "neighbours": {"Ag": "4 O (2 at 2.18 and 2 at 2.85 Å, the nearest two 137° apart) and 6 Ag (2 at 2.91, 2 at 3.19 and 2 at 3.29 Å) [2 more O at 3.34 Å]", "B": "3 O at 1.37 Å", "O": "1 B at 1.37 Å and 4 Ag (2 at 2.18 and 2 at 2.85 Å)"}, "shortest_distances_of_other_pairs_Å": {"Ag–B": 3.1}, "lowest_mixture_of_other_formulas": [{"formula": "AgBO2", "space_group": "Pbcn", "share_of_atoms": 0.571, "formation_energy_eV_per_atom": -1.685, "structure_is_from": "the Materials Project"}, {"formula": "Ag2O", "space_group": "Pn-3m", "share_of_atoms": 0.429, "formation_energy_eV_per_atom": -0.148, "structure_is_from": "the Materials Project"}], "energy_above_that_mixture_meV_per_atom": 56}, "measured": ["Measured at an unlisted temperature: a = 9.873 Å and c = 3.381 Å (Jansen and Scheld, Zeitschrift für anorganische und allgemeine Chemie, 1981; COD 1509905). The relaxed volume is 1.7% smaller. In the measured cell, the relaxed fractional coordinates put every atom within 0.12 Å of its measured place.", "Measured: volume 13.59 Å³/atom (diffraction)."], "notes_on_the_results": {"notes": ["DFT reaches this structure both by itself and after a learned potential has taken the relaxation's first steps. No distortion of lower symmetry was looked for, except any that an order of spins or orbitals brings, so the crystal may be unstable against one.", "Through its 4 O, Ag shares edges with 4 Ag, and corners with 4 Ag (Ag–O–Ag 120 to 135°) and 4 B. Through its 3 O, B shares corners with 12 Ag.", "The crystal lies 58 meV per atom above another structure of this formula, a measured one (COD 1509894) in space group R-3c. That structure has a formation energy of −1.028 eV per atom and 13.6 Å³ per atom, and is listed with 28 atoms in its primitive cell. On its own mesh of k-points, that structure's gap is 1.2 eV in r²SCAN.", "The relaxed crystal is itself among the listed phases, one from the Materials Project, and the Materials Project or the COD lists a sample in its space group.", "No lower state came from starting with parallel spins.", "It has no gap, as the valence and conduction bands overlap, by at least 0.52 eV."]}, "run_times": {"relaxation_and_ground_state": ["r²SCAN single point, 6 runs (7 atoms): from 7 s (432 k-points, light settings) to 19 s (1,024 k-points) on 4 vCPUs (AMD EPYC), summing to 66 s.", "r²SCAN relaxation, 2 runs (7 atoms, 6 steps): 15 s (432 k-points) and 15 s (200 k-points) on 4 vCPUs (AMD EPYC).", "r²SCAN single point with band energies, 2 runs (7 atoms, 540 k-points): 11 s (bands at 306 k-points) and 14 s (bands at 886 k-points) on 16 vCPUs (AMD EPYC).", "r²SCAN single point with band energies (7 atoms, 540 k-points, bands at 8 k-points): 9 s on 4 vCPUs (AMD EPYC).", "Together these used 14 vCPU-minutes."]}}